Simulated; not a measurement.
{"formula": "CaP2O6", "space_group": "Cc", "property": "point defect", "of": {"defect": "F on O's site", "site": ["O", "4a", 0.1565, 0.2236, 0.6451]}, "method": {"name": "DD-RSH-CAM supercell at one k-point, with the atoms held where r²SCAN left them after a search in PBEsol, and corrected for its size", "program": "VASP 6.6.1, with our DFT code for the band gap and the permittivities, and pydefect 0.10.1 for the correction", "known_error": "Seventeen donors' levels were 0.19 eV from measured ones on average, but the six deeper than 0.1 eV were 0.4 off and the worst 1.7."}, "notes": ["Charges from +1 to −1 were calculated, in a supercell of 144 atoms whose images lie 13.5 Å apart. There, at one mean-value k-point, away from Γ, VASP relaxed 13 defect structures with PBEsol, and then, with r²SCAN, the best at each charge that the defect held. A relaxation stops, often at its first step in the second functional, once it is predicted to gain under 4 meV more in the first or 8 meV in the second, and that gain is counted. One that runs out of steps may have up to 50 meV left. The size correction (after Kumagai and Oba) uses a static permittivity of 5.8 to 13.6 by axis. Of three sites it is on the one that is lowest at a charge of +1, by 0.09 and 1.20 eV in PBEsol. Its other charges were started only there, and on another site its levels may differ. Of the 24 sites that O has, only three were calculated.", "Only the nearest neighbours are listed, so longer bonds may be left out.", "In our tests on nine oxides of Zn, Cd or main-group metals, DD-RSH-CAM's gap was always wider than the measured one, by 0.7 eV on average. So this gap may be too wide, and levels may lie nearer one edge or both than is given.", "The remaining notes are on the crystal's structure and ground state.", "A real form can lie above another if it is made at high pressure or temperature. DFT can also misrank two forms, as r²SCAN puts rutile above anatase, and hcp Co above bcc.", "The gap in r²SCAN is typically 20 to 30% too narrow, by our tests."], "caution": "Some of these results are doubtful; see the notes after them.", "structure": {"cell": {"a": 13.694, "b": 20.015, "c": 6.757, "beta": 94.62}, "sites": [["Ca", "4a", 0, 0.0526, 0], ["Ca", "4a", -0.0005, 0.432, 0.508], ["Ca", "4a", 0.2429, 0.3096, 0.5157], ["Ca", "4a", 0.2569, 0.1919, 0.9923], ["P", "4a", 0.0733, 0.2939, 0.1738], ["P", "4a", 0.0854, 0.1681, 0.6642], ["P", "4a", 0.1696, 0.0703, 0.3736], ["P", "4a", 0.1854, 0.4452, 0.8353], ["P", "4a", 0.3173, 0.445, 0.1964], ["P", "4a", 0.3497, 0.0674, 0.6288], ["P", "4a", 0.4196, 0.1774, 0.3646], ["P", "4a", 0.4368, 0.3131, 0.8367], ["O", "4a", 0.0163, 0.2299, 0.2362], ["O", "4a", 0.0295, 0.3059, 0.951], ["O", "4a", 0.0558, 0.3516, 0.3047], ["O", "4a", 0.0768, 0.146, 0.873], ["O", "4a", 0.1029, 0.0159, 0.2922], ["O", "4a", 0.109, 0.4895, 0.9065], ["O", "4a", 0.1126, 0.1048, 0.5414], ["O", "4a", 0.1565, 0.2236, 0.6451], ["O", "4a", 0.1522, 0.3902, 0.6963], ["O", "4a", 0.1785, 0.2745, 0.1696], ["O", "4a", 0.2069, 0.1196, 0.2351], ["O", "4a", 0.2505, 0.4124, 0.0183], ["O", "4a", 0.2586, 0.0347, 0.502], ["O", "4a", 0.2658, 0.4856, 0.7288], ["O", "4a", 0.3183, 0.1124, 0.7867], ["O", "4a", 0.3172, 0.4007, 0.3732], ["O", "4a", 0.3396, 0.2787, 0.8297], ["O", "4a", 0.3515, 0.2301, 0.4209], ["O", "4a", 0.4037, 0.1073, 0.4674], ["O", "4a", 0.4174, 0.0121, 0.6981], ["O", "4a", 0.4175, 0.4629, 0.1406], ["O", "4a", 0.4217, 0.1623, 0.1483], ["O", "4a", 0.4393, 0.3802, 0.745], ["O", "4a", 0.4789, 0.3134, 0.0656]], "relaxed_in": "r²SCAN", "starting_structure": "a measured one from the Crystallography Open Database"}, "values": {"host_band_gap_eV": 10.5, "stable_charges": [1, -1], "transition_levels": [{"charges": "+1/-1", "above_valence_band_eV": 6.58, "below_conduction_band_eV": 3.92}]}, "ground_state": {"method": "r²SCAN", "program": "our DFT code", "energy_above_hull_meV_per_atom": 18, "magnetic_order": "none"}, "notes_on_the_results": {"notes": ["VASP then ran DD-RSH-CAM on three of the defect's structures and on the perfect cell, with the atoms held. Those are the states that were stable in r²SCAN or might become so, and the hybrid hasn't tested any other charge. The valence-band top is the perfect cell's highest level, moved by r²SCAN's step from its k-point to the true top, and the gap of 10.5 eV is DD-RSH-CAM's by our DFT code. DD-RSH-CAM's share of exact exchange falls from 100% at short range to 39% at long range, which is the inverse of the crystal's electronic permittivity, and is half way between at 0.3 Å.", "As the Fermi level rises through the gap, the defect's charge goes from +1 to −1. (+1/−1) lies 6.58 eV above the valence-band top and 3.92 eV below the conduction-band bottom. It takes more than one electron at once (negative U), and there the charge 0 lies 0.83 eV higher.", "Counting from the valence-band top, the study from r²SCAN's energies, in HSE06's gap of 7.7 eV, has (+1/−1) at 4.44 eV. That puts (+1/−1) 3.26 eV below HSE06's conduction-band bottom.", "At a charge of +1, it has 1 P at 1.57 Å, where O had 1 P at 1.49 Å and 1 Ca at 2.30 Å (of which 1 Ca is now 2.51 Å away). At a charge of −1, it has 2 Ca at 2.11 to 2.19 Å, where O had 1 P at 1.49 Å and 1 Ca at 2.30 Å (of which 1 P is now 3.03 Å away), and lies 0.5 Å off the site, and one P atom has moved 1.2 Å away from the defect's site.", "At a charge of −1, DD-RSH-CAM leaves a force of 1.6 eV/Å, net of any in the perfect cell, on an atom, so that state might gain up to some tenths of an eV by relaxing.", "The remaining notes are on the crystal's structure and ground state.", "The crystal lies 18 meV per atom above another structure of this formula, a measured one (COD 4000621) in space group Cc too but with its atoms arranged differently."]}, "run_times": {"this_property": ["Our DFT code, r²SCAN DFPT permittivity and Born charges with their ground state (72 atoms, 12 k-points, further k-points of its own for the field's response): 2.5 min on 16 vCPUs (Intel Xeon).", "Our DFT code, RPA@r²SCAN dielectric matrix at one q-point with its ground state (72 atoms, 2 k-points, 3,850 empty bands, 100 eV screening cutoff): 6.7 min on 16 vCPUs (AMD EPYC).", "Our DFT code, DD-RSH-CAM single point (72 atoms, 6 k-points): 5.2 min on 32 vCPUs (Intel Xeon).", "Our DFT code, DD-RSH-CAM's screened stand-in single point with band energies (72 atoms, 6 k-points, bands at 1 k-point): 12 min on 32 vCPUs (Intel Xeon).", "Our DFT code, r²SCAN single point (72 atoms, 12 k-points): 14 s on 16 vCPUs (AMD EPYC).", "Our DFT code, HSE06 single point with band energies (72 atoms, 6 k-points, bands at 1 k-point): 6.5 min on 32 vCPUs (AMD EPYC).", "Our DFT code, r²SCAN single point with band energies (72 atoms, 24 k-points, bands at 4 k-points): 42 s on 16 vCPUs (AMD EPYC).", "Our DFT code, r²SCAN DFPT Γ-point phonons, permittivity and Born charges with their ground state (72 atoms, 12 k-points, further k-points of its own for the field's response): 9.6 min on 16 vCPUs (AMD EPYC).", "pydefect, finite-size charge corrections, 14 runs: 2 to 3 s each on 4 vCPUs, summing to 30 s.", "Its runs, timed or not, include those on the perfect crystal, and the semilocal search for the defect's structures."]}}